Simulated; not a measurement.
{"formula": "C4H9CuNO3", "space_group": "P2_1/c", "property": "magnetic ordering temperature, exchange couplings and magnons", "method": {"name": "r²SCAN+rVV10 fit to collinear orders' energies, with a classical Monte Carlo", "program": "The DFT code and UppASD 6.0.2", "known_error": "Our tests had too few crystals with such spins to give its error."}, "notes": ["The couplings are from the energies of collinear orders, with the relaxed crystal held. 13 runs were made, in cells of up to 144 atoms. The k-meshes have 12 to 27 points.", "This fit gave KCuF₃ five times its measured temperature, so with spins on Cu its temperatures may be far too high.", "The Curie–Weiss temperature is much rougher than an ordering temperature, and can have the wrong sign where couplings compete.", "A coupling's neighbours are the number of such pairs that an atom of its first site has, on average.", "With the same couplings, quantum spins S would have mean-field and Curie–Weiss temperatures (S + 1)/S times as large as these classical ones.", "The remaining notes are on the crystal's structure and ground state.", "r²SCAN binds monovalent Cu in oxides too weakly against divalent Cu and the metal, by about 0.1 eV for each Cu atom in our test against measurement. So it makes Cu₂O unstable against CuO and Cu, though the real one is stable.", "Without a U, the gap in r²SCAN+rVV10 of a compound with moments on an open d shell can be several times too narrow.", "r²SCAN+rVV10 can choose the wrong magnetic order, or give one to a crystal that really has none."], "caution": "Some of these results are doubtful; see the notes after them.", "values": {"neel_temperature_K": null, "mean_field_temperature_K": null, "curie_weiss_temperature_K": -113, "model_keeps_the_order": true, "magnon_bandwidth_meV": null, "mean_spins_with_what_they_induce_μB": {"Cu": 1.0}, "chief_couplings": [{"pair": "Cu–Cu", "distance_Å": 2.98, "neighbours": 1, "spins": "opposed", "J_meV": -29.1}, {"pair": "Cu–Cu", "distance_Å": 4.49, "neighbours": 2, "spins": "opposed", "J_meV": 0.05}, {"pair": "Cu–Cu", "distance_Å": 5.41, "neighbours": 1, "spins": "opposed", "J_meV": -0.44}, {"pair": "Cu–Cu", "distance_Å": 5.66, "neighbours": 2, "spins": "parallel", "J_meV": 0.04}]}, "structure": {"cell": {"a": 8.288, "b": 8.62, "c": 8.318, "beta": 99.54}, "sites": [["N", "4e", 0.1843, 0.1136, 0.3506], ["H", "4e", 0.1589, 0.2288, 0.3616], ["H", "4e", 0.1648, 0.0644, 0.4581], ["H", "4e", 0.26, 0.6954, 0.0579], ["H", "4e", 0.3411, 0.2291, 0.6495], ["H", "4e", 0.3445, 0.5696, 0.5468], ["H", "4e", 0.3507, 0.0872, 0.9114], ["H", "4e", 0.3812, 0.5333, 0.8386], ["H", "4e", 0.438, 0.149, 0.4283], ["H", "4e", 0.4818, 0.6543, 0.3339], ["Cu", "4e", 0.0151, 0.027, 0.1787], ["C", "4e", 0.1877, 0.6714, 0.1558], ["C", "4e", 0.3061, 0.0518, 0.0233], ["C", "4e", 0.3557, 0.0911, 0.3297], ["C", "4e", 0.3861, 0.1513, 0.1659], ["O", "4e", 0.1348, 0.0651, -0.001], ["O", "4e", 0.1427, 0.5302, 0.1651], ["O", "4e", 0.1551, 0.722, 0.745]], "relaxed_in": "r²SCAN+rVV10", "starting_structure": "a measured one from the Crystallography Open Database"}, "ground_state": {"method": "r²SCAN+rVV10", "program": "dft", "energy_above_hull_meV_per_atom": 170, "magnetic_order": "antiferromagnetic"}, "notes_on_the_results": {"notes": ["They are fitted to E = −Σ J e·e over pairs of unit vectors, so a positive J favours parallel spins. There are 6 couplings, out to 8.3 Å, which take in those of longer bonds. Of the couplings, 2 are too small to tell from none, and taken as none. The fit misses the energies by 0.01 meV per spin, where those energies span 30 meV per spin.", "All of one atom's couplings add up to: Cu +29.5 meV. In such a sum each counts as positive where it favours this order. In the model, parallel spins lie 29 meV per spin above this order, with the structure held.", "This order isn't quite stable in the model, but cooling it in UppASD finds nothing that is lower by a thousandth of its energy.", "In a classical Monte Carlo (UppASD) it is disordered even at a twenty-fifth of the 114 K of mean field, so no ordering temperature or magnons are given. Its couplings of over a twentieth of the strongest join the spins only into small groups."]}, "run_times": {"this_property": ["r²SCAN+rVV10 single point, 13 runs (spin-polarised): from 15 s (72 atoms, 3×3×3 k-mesh) to 37 s (144 atoms, 12 k-points) on 16 vCPUs (AMD EPYC), summing to 6.1 min.", "UppASD, classical Heisenberg Monte Carlo temperature scan with the model's ground state and spin waves (4 spins and 12 couplings per cell, supercells of some thousands of spins): 9 s on 16 vCPUs (AMD EPYC).", "Together these used 1.7 vCPU-hours."]}}